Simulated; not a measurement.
{"formula": "Ba6RhPdAu2", "space_group": "R3", "property": "plasma frequency and Fermi velocity", "method": {"name": "r²SCAN", "program": "The DFT code and BoltzTraP2 26.3.1", "known_error": "In our tests on 28 metals, its plasma frequencies missed the measured ones by 13% in the median and were mostly too high, most of all in the magnets Fe and FeSn, at 1.7 and 2.6 times the measured."}, "notes": ["BoltzTraP2 interpolated the bands from 825 irreducible k-points. The sums over the Fermi surface are at 300 K, without spin–orbit coupling. The plasma frequency is Drude's, unscreened. All electrons are taken to have one mean free path λ, which isn't calculated. Correlations that make electrons heavier are left out."], "structure": {"cell": {"a": 7.965, "c": 22.399}, "sites": [["Ba", "9b", 0.0054, 0.3615, 0], ["Ba", "9b", 0.0312, 0.6855, 0.837], ["Rh", "3a", 0, 0, 0.256], ["Pd", "3a", 0, 0, 0.7542], ["Au", "3a", 0, 0, 0.0738], ["Au", "3a", 0, 0, 0.5765]], "relaxed_in": "r²SCAN", "starting_structure": "a calculated one from the Alexandria database"}, "values": {"plasma_frequency_eV": 1.95, "rms_fermi_velocity_1e5_m_per_s": 2.84, "resistivity_times_mean_free_path_1e-16_ohm_m2": 40.6, "lowest_plasma_frequency_eV": 1.88, "highest_plasma_frequency_eV": 2.09, "resistivity_times_mean_free_path_along_best_axis_1e-16_ohm_m2": 38.8, "resistivity_times_mean_free_path_along_worst_axis_1e-16_ohm_m2": 41.6}, "ground_state": {"method": "r²SCAN", "program": "dft", "energy_above_hull_meV_per_atom": 45, "magnetic_order": "none"}, "notes_on_the_results": {"notes": ["The plasma frequency is 1.88 eV in the ab plane and 2.09 along c, with a root mean square of 1.95. On their own k-mesh, these sums have 0.74 states per eV and atom at the Fermi level.", "The resistivity times λ is 41.6 × 10⁻¹⁶ Ω m² in the ab plane and 38.8 along c, with a harmonic mean of 40.6."]}, "run_times": {"this_property": ["r²SCAN single point with band energies, 7 runs (10 atoms, 5×5×5 k-mesh): from 17 s (bands at 40 k-points) to 75 s (bands at 825 k-points) on 16 vCPUs (AMD EPYC), summing to 4.5 min.", "BoltzTraP2, band interpolation and Boltzmann transport, 4 runs (10 atoms, 6 bands): from 2 s (40 irreducible k-points) to 5 s (825 irreducible k-points) on 4 vCPUs (AMD EPYC), summing to 12 s.", "Together these used 74 vCPU-minutes."]}}